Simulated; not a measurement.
{"formula": "Rb2AgVS4", "space_group": "Fddd", "property": "the band gap in the modified Becke–Johnson potential, a semilocal stand-in for a hybrid", "method": {"name": "the mBJ potential, starting from the crystal as relaxed in r²SCAN+rVV10", "program": "VASP 6.6.1", "run_in": "mBJ", "in_general": "Tran and Blaha's potential (2009) is made for gaps. It is self-consistent on the ground state's structure and magnetic order, without spin–orbit coupling. In our tests against measured gaps, it erred by 0.2 eV without bias for 29 common s–p semiconductors, where r²SCAN was 0.55 too low. mBJ averaged 0.7 too low for wide-gap insulators, 0.4 for empty d shells and 1.3 for copper(I). Open d shells can be far off. VASP gives the potential and its levels, and our own scripts find the band edges.", "caveats": ["The authors of mBJ fitted its two parameters to the measured band gaps of 23 solids, and this crystal may have been among them."]}, "values": {"band_gap_in_mBJ_in_eV": 1.78, "excess_of_the_least_direct_gap_over_the_band_gap_in_mBJ_in_eV": 0.07}, "structure": {"origin_choice": 2, "cell": {"a": 5.784, "b": 13.261, "c": 22.892}, "sites": [["Rb", "16g", 0.125, 0.125, 0.4439], ["Ag", "8a", 0.125, 0.125, 0.125], ["V", "8b", 0.125, 0.125, 0.625], ["S", "32h", 0.0796, 0.2773, 0.9309]], "relaxed_in": "r²SCAN+rVV10", "starting_structure": "a measured one from the Crystallography Open Database"}, "notes_on_the_results": {"notes": ["Band gap in mBJ, by VASP, on the structure that r²SCAN+rVV10 gave: 1.78 eV, indirect, from a point near k = (0.5, 0, 0.03) to Γ. The least direct gap is 1.84 eV, at a point near k = (0.5, 0, 0.03). Here k is in the reciprocal axes of the conventional cell.", "The potential's strength c, which follows from the cell's mean of |∇ρ|/ρ, is 1.31. Becke and Johnson's own potential has c = 1.", "Band gap in r²SCAN+rVV10 itself, by our DFT code in the ground state: 1.57 eV, indirect, from a point near k = (0.49, 0, 0.01) to Γ."]}, "run_times": {"this_calculation": ["VASP, mBJ ground state and band-edge search (16 atoms, 20 k-points): 11 min on 16 vCPUs (AMD EPYC)."]}}